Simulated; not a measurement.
{"material": "amorphous SiO₂/largely crystalline HfO₂ with an oxide layer of 75% Ge and 25% Pm", "family": "dipole layers between amorphous silica and largely crystalline hafnia", "design": {"dopant": "Ge", "codopant": "Pm", "share": 25}, "added_cations_1e14_per_cm2": {"Ge": 5.44, "Pm": 1.81}, "method": "Learned potentials made this structure. NEP89 quenched the two films, and PET-MAD relaxed them, and then, with every mass set to 25 u, melted the middle of the stack at 5000 K, held it at 3200 K for 4.5 ps, cooled it to 1400 K in 9 ps and then to 100 K, and relaxed it. r²SCAN in our DFT code at 500 eV (PAW, Γ point, dipole correction) then relaxed it for up to 12 steps, towards 0.12 eV/Å. Atoms tagged 0 stayed where the potentials put them, and those tagged 2 moved as one body. The undoped stacks' and crystalline oxides' values were calculated beforehand in our DFT code, with the same PAW files. A threshold shift is the vacuum step of a blank, which is the same stack with a layer of HfO₂, less this stack's. The learned potential is poor for open 4f shells, so it melted La in place of Pm, and only the DFT relaxation tells the two apart. There Pm is trivalent, with its 4f electrons held in the core, so their levels are left out of the gap.", "check_against_measurements": "This method missed its check: for six elements, differences between mean shifts were 0.32 V off, where 0.25 was allowed and predicting no change gives 0.44. That supports a large change's direction, and not its size. The other quantities are unchecked. No measured shift was compared for Ge. No measured shift was compared for Pm.", "limits": "There is no silicon channel, gate metal or fixed charge, and the layer was put at the interface by hand. The potentials have no explicit long-range electrostatics. PET-MAD's energies favour large dipoles more than r²SCAN's do, so it probably exaggerates differences between layers. The slab's free faces can set its gap. The melt's height is fixed by an assumed volume for each oxide, which the added thickness mostly repeats.", "note": "This is one small glass. Its step scatters from glass to glass by 0.6 to 1.2 V, depending on the layer, so only the mean of many is a prediction. A state's shares are as our DFT code divides it among the atoms, and another division would give other shares.", "caution": "Some of these results are doubtful; see the notes after them.", "zero_of_the_shifts": "The blank only adds HfO₂ to HfO₂, which should shift nothing, yet its vacuum step lies 0.26 ± 0.05 V from that of the stack with no layer, for an unknown cause. So the zero of these shifts is unsure by about that much, and those from the blank were mostly more negative than the measured ones. This layer's mean shift is negative from the blank and positive from the stack with no layer, so the calculation doesn't show which way it moves a threshold.", "threshold_shift_of_all_cells_V": {"mean": -0.128, "standard_error": 0.075, "cells": 126, "mean_from_the_stack_with_no_layer": 0.147}, "r2SCAN": {"vacuum_step_hafnia_less_silica_eV": -1.336, "slab_gap_eV": 3.663, "highest_filled_state_shares": {"Si": 0.0, "O": 0.96, "Hf": 0.04, "Ge": 0.0, "Pm": 0.0}, "lowest_empty_state_shares": {"Si": 0.04, "O": 0.58, "Hf": 0.1, "Ge": 0.26, "Pm": 0.02}, "threshold_shift_V": -0.596, "largest_force_left_eV_per_angstrom": 0.109, "dopants": {"Ge": {"effective_coordination_number": 3.93, "oxygen_bond_angstrom": 1.763, "share_of_its_oxygens_on_Si": 0.33, "share_of_its_oxygens_on_Hf": 0.52}, "Pm": {"effective_coordination_number": 5.8, "oxygen_bond_angstrom": 2.431, "share_of_its_oxygens_on_Si": 0.64, "share_of_its_oxygens_on_Hf": 0.43}}, "Si_O_Si_bridges": 41, "oxygens_on_one_Si": 14, "O_O_bonds": 0}, "structure_from_the_learned_potentials": {"cell_angstrom": [10.5, 10.5, 29.0], "elements": "Si O O O O Si Si O O O Si O Si O O Si Si O Si Si O O O O O O O Si O O Si O O O O O O O Si O Si Si O O Si O Si O O O O Si O O O O Si O O O Si O O Si O O Si O O Si Si Si O Hf Hf O O O O O O O O Hf O Hf O O O O O Hf O Hf O Hf O O O O O Hf Hf O O Hf Hf O O O O O Hf Hf O O O O Hf Hf O O O O Hf Hf O O O O Hf Hf O O Hf Hf O Hf Hf O O O Hf O O O O O O O O O O Ge O Ge O O O O Pm Ge Ge Ge Ge O Pm", "tags": "00000101101101110010101010110010110000110110010101101101111000011010010022122212111111222121212112212111221211122211112212211211122222211221221111111111111111111111111", "positions_angstrom": [[2.89, 8.423, 5.688], [7.888, 6.806, 6.036], [8.286, 2.009, 7.014], [9.665, 8.575, 5.54], [4.387, 8.602, 5.113], [8.271, 2.62, 14.333], [6.776, 9.222, 8.57], [4.069, 2.998, 9.82], [0.639, 4.548, 12.859], [8.072, 8.752, 7.706], [1.567, 8.591, 11.396], [9.258, 3.487, 9.622], [1.938, 3.24, 6.755], [7.254, 10.414, 9.491], [9.193, 6.18, 12.756], [8.954, 5.07, 9.708], [1.843, 8.073, 8.229], [3.144, 2.26, 6.275], [0.14, 5.853, 12.074], [1.388, 6.0, 6.23], [6.438, 2.043, 10.429], [4.971, 0.527, 5.523], [2.912, 9.328, 12.217], [1.742, 9.541, 5.331], [7.503, 5.563, 10.343], [8.966, 5.626, 8.224], [10.212, 5.67, 10.515], [7.798, 6.774, 13.185], [0.643, 9.047, 7.688], [0.4, 2.81, 6.451], [10.161, 2.161, 9.897], [2.182, 4.626, 5.992], [4.328, 6.328, 15.327], [8.097, 7.962, 14.203], [7.006, 9.18, 5.278], [5.868, 2.868, 5.967], [1.496, 6.551, 7.761], [10.315, 5.756, 5.932], [2.87, 6.006, 14.584], [6.348, 7.925, 9.456], [8.16, 8.385, 6.111], [7.52, 0.847, 10.8], [6.133, 8.802, 15.499], [10.125, 0.452, 6.06], [8.85, 5.644, 6.601], [1.178, 2.532, 10.468], [0.329, 9.528, 6.15], [2.033, 8.282, 9.836], [4.987, 1.571, 8.026], [9.134, 1.322, 10.862], [4.892, 6.298, 10.78], [9.874, 1.693, 7.032], [0.361, 9.6, 11.604], [6.909, 7.486, 11.972], [2.157, 7.042, 5.253], [3.479, 6.204, 12.998], [6.436, 6.779, 10.554], [2.654, 4.762, 10.811], [1.144, 7.146, 12.06], [5.635, 9.435, 7.443], [4.702, 1.822, 6.434], [6.578, 3.609, 8.329], [3.113, 8.473, 7.305], [3.92, 5.331, 11.666], [5.312, 3.202, 14.664], [1.97, 3.516, 8.34], [2.473, 3.41, 9.874], [10.328, 1.296, 8.517], [8.047, 4.34, 6.137], [5.534, 2.581, 9.186], [7.188, 3.207, 6.859], [5.518, 9.542, 5.829], [3.5, 2.112, 22.06], [10.499, 0.642, 23.453], [3.411, 8.0, 19.391], [6.995, 2.112, 22.064], [5.244, 4.599, 23.83], [5.25, 7.04, 23.88], [5.795, 0.642, 19.667], [5.251, 9.849, 23.826], [1.771, 0.818, 20.435], [3.34, 6.114, 19.65], [9.073, 8.75, 20.026], [3.657, 0.956, 19.918], [1.819, 7.191, 14.894], [10.33, 4.074, 19.6], [10.496, 4.64, 21.872], [10.494, 7.363, 22.067], [0.004, 9.891, 21.868], [8.414, 0.741, 19.731], [1.752, 9.846, 23.824], [0.114, 7.636, 18.938], [3.496, 4.64, 21.874], [3.514, 4.228, 19.505], [10.497, 2.114, 22.066], [7.019, 2.284, 19.638], [7.059, 9.352, 17.756], [3.497, 7.361, 22.07], [8.745, 4.599, 23.828], [0.096, 2.154, 18.762], [7.002, 7.359, 22.061], [1.172, 3.092, 14.192], [1.453, 8.848, 15.988], [2.974, 2.136, 18.394], [1.751, 1.788, 23.876], [3.5, 0.642, 23.451], [4.964, 9.572, 16.99], [8.743, 7.044, 23.887], [5.329, 8.492, 20.233], [9.824, 9.386, 15.624], [8.61, 3.357, 20.304], [3.503, 9.886, 21.869], [6.998, 5.893, 23.457], [8.746, 3.229, 22.355], [5.042, 3.019, 20.193], [4.702, 7.554, 17.726], [6.801, 5.803, 16.818], [4.551, 0.398, 13.744], [6.996, 0.644, 23.455], [8.747, 8.479, 22.352], [7.339, 1.302, 14.728], [1.745, 4.596, 23.828], [8.751, 9.852, 23.82], [8.255, 3.795, 15.438], [8.192, 8.46, 16.242], [1.747, 8.477, 22.352], [3.693, 9.945, 18.602], [1.579, 8.569, 20.211], [1.266, 2.275, 16.046], [5.245, 1.792, 23.882], [5.246, 3.231, 22.355], [5.25, 8.477, 22.353], [1.741, 7.038, 23.882], [6.998, 9.889, 21.872], [10.492, 5.892, 23.458], [7.095, 9.557, 19.737], [1.756, 3.606, 20.222], [1.748, 3.23, 22.352], [3.494, 5.891, 23.46], [4.287, 4.615, 17.666], [8.745, 1.792, 23.882], [6.998, 4.637, 21.873], [0.011, 0.256, 19.852], [9.761, 2.116, 13.985], [9.31, 7.439, 17.432], [4.888, 4.129, 12.164], [6.649, 5.749, 13.766], [6.983, 3.077, 17.871], [2.391, 4.527, 14.866], [0.418, 5.92, 19.548], [5.14, 0.981, 16.451], [0.884, 10.441, 17.866], [7.566, 3.251, 12.981], [5.013, 5.996, 16.964], [2.315, 1.919, 13.083], [2.743, 0.261, 13.384], [7.378, 0.054, 12.168], [9.349, 4.582, 17.879], [1.762, 7.87, 17.744], [1.411, 10.214, 14.354], [4.987, 8.353, 13.732], [6.105, 4.11, 13.385], [5.549, 1.468, 14.878], [1.396, 1.665, 17.644], [7.862, 4.353, 17.071], [3.442, 9.235, 15.728], [9.474, 10.183, 13.292]]}, "structure_after_r2SCAN": {"cell_angstrom": [10.5, 10.5, 29.0], "elements": "Si O O O O Si Si O O O Si O Si O O Si Si O Si Si O O O O O O O Si O O Si O O O O O O O Si O Si Si O O Si O Si O O O O Si O O O O Si O O O Si O O Si O O Si O O Si Si Si O Hf Hf O O O O O O O O Hf O Hf O O O O O Hf O Hf O Hf O O O O O Hf Hf O O Hf Hf O O O O O Hf Hf O O O O Hf Hf O O O O Hf Hf O O O O Hf Hf O O Hf Hf O Hf Hf O O O Hf O O O O O O O O O O Ge O Ge O O O O Pm Ge Ge Ge Ge O Pm", "tags": "00000101101101110010101010110010110000110110010101101101111000011010010022122212111111222121212112212111221211122211112212211211122222211221221111111111111111111111111", "positions_angstrom": [[2.89, 8.423, 5.688], [7.888, 6.806, 6.036], [8.286, 2.009, 7.014], [9.665, 8.575, 5.54], [4.387, 8.602, 5.113], [8.274, 2.581, 14.212], [6.776, 9.222, 8.57], [4.064, 2.977, 9.818], [0.578, 4.523, 12.788], [8.072, 8.752, 7.706], [1.527, 8.562, 11.377], [9.236, 3.477, 9.619], [1.938, 3.24, 6.755], [7.248, 10.426, 9.473], [9.102, 6.109, 12.663], [8.93, 5.06, 9.697], [1.843, 8.073, 8.229], [3.144, 2.26, 6.275], [0.077, 5.838, 12.027], [1.388, 6.0, 6.23], [6.434, 2.035, 10.43], [4.971, 0.527, 5.523], [2.888, 9.256, 12.197], [1.742, 9.541, 5.331], [7.478, 5.565, 10.324], [8.966, 5.626, 8.224], [10.203, 5.671, 10.462], [7.754, 6.769, 13.149], [0.643, 9.047, 7.688], [0.4, 2.81, 6.451], [10.154, 2.159, 9.894], [2.182, 4.626, 5.992], [4.278, 6.33, 15.189], [8.189, 7.974, 14.091], [7.006, 9.18, 5.278], [5.868, 2.868, 5.967], [1.496, 6.551, 7.761], [10.315, 5.756, 5.932], [2.824, 5.975, 14.462], [6.353, 7.94, 9.46], [8.16, 8.385, 6.111], [7.528, 0.844, 10.787], [6.111, 8.743, 15.33], [10.125, 0.452, 6.06], [8.85, 5.644, 6.601], [1.173, 2.515, 10.459], [0.329, 9.528, 6.15], [2.025, 8.263, 9.832], [4.987, 1.571, 8.026], [9.138, 1.312, 10.851], [4.849, 6.283, 10.654], [9.874, 1.693, 7.032], [0.341, 9.59, 11.582], [6.777, 7.452, 11.985], [2.157, 7.042, 5.253], [3.451, 6.237, 12.889], [6.399, 6.768, 10.528], [2.633, 4.75, 10.775], [1.076, 7.129, 12.042], [5.635, 9.435, 7.443], [4.702, 1.822, 6.434], [6.578, 3.609, 8.329], [3.113, 8.473, 7.305], [3.911, 5.336, 11.585], [5.305, 3.14, 14.55], [1.97, 3.516, 8.34], [2.469, 3.386, 9.866], [10.328, 1.296, 8.517], [8.047, 4.34, 6.137], [5.537, 2.576, 9.188], [7.188, 3.207, 6.859], [5.518, 9.542, 5.829], [3.446, 2.127, 21.887], [10.446, 0.656, 23.28], [3.37, 7.987, 19.238], [6.942, 2.126, 21.892], [5.191, 4.614, 23.657], [5.197, 7.055, 23.708], [5.744, 0.648, 19.513], [5.198, 9.863, 23.653], [1.714, 0.83, 20.272], [3.347, 6.103, 19.48], [9.022, 8.743, 19.861], [3.605, 0.923, 19.742], [1.741, 7.122, 14.794], [10.278, 4.08, 19.431], [10.443, 4.654, 21.7], [10.44, 7.378, 21.895], [-0.049, 9.905, 21.696], [8.363, 0.745, 19.596], [1.698, 9.86, 23.651], [0.072, 7.63, 18.783], [3.443, 4.655, 21.702], [3.469, 4.216, 19.34], [10.444, 2.129, 21.894], [6.972, 2.287, 19.494], [7.0, 9.373, 17.598], [3.444, 7.375, 21.897], [8.692, 4.614, 23.656], [0.031, 2.152, 18.596], [6.948, 7.374, 21.889], [1.169, 3.045, 14.051], [1.399, 8.825, 15.855], [2.921, 2.112, 18.228], [1.698, 1.802, 23.704], [3.447, 0.656, 23.278], [4.938, 9.516, 16.816], [8.69, 7.058, 23.715], [5.283, 8.5, 20.065], [9.806, 9.453, 15.472], [8.558, 3.374, 20.134], [3.45, 9.9, 21.697], [6.944, 5.908, 23.284], [8.692, 3.244, 22.182], [5.015, 3.049, 20.028], [4.671, 7.522, 17.58], [6.744, 5.755, 16.691], [4.562, 0.33, 13.61], [6.943, 0.658, 23.283], [8.694, 8.494, 22.18], [7.353, 1.266, 14.64], [1.692, 4.61, 23.656], [8.698, 9.867, 23.648], [8.285, 3.755, 15.315], [8.176, 8.523, 16.09], [1.693, 8.491, 22.18], [3.657, 9.924, 18.424], [1.525, 8.58, 20.044], [1.217, 2.285, 15.909], [5.192, 1.807, 23.71], [5.193, 3.246, 22.182], [5.197, 8.492, 22.181], [1.688, 7.053, 23.71], [6.945, 9.904, 21.699], [10.439, 5.906, 23.285], [7.046, 9.567, 19.579], [1.707, 3.615, 20.046], [1.695, 3.244, 22.18], [3.441, 5.906, 23.287], [4.207, 4.587, 17.482], [8.692, 1.807, 23.709], [6.945, 4.652, 21.701], [-0.038, 0.25, 19.692], [9.751, 2.052, 13.84], [9.298, 7.48, 17.248], [4.9, 4.166, 12.1], [6.658, 5.719, 13.781], [6.942, 3.041, 17.71], [2.41, 4.472, 14.698], [0.419, 5.917, 19.362], [5.086, 0.927, 16.294], [0.847, 10.425, 17.697], [7.557, 3.227, 12.877], [4.97, 5.964, 16.815], [2.353, 1.894, 12.958], [2.748, 0.234, 13.298], [7.411, 0.038, 12.147], [9.284, 4.62, 17.742], [1.74, 7.866, 17.601], [1.398, 10.244, 14.272], [4.812, 8.292, 13.662], [6.114, 4.101, 13.322], [5.564, 1.408, 14.736], [1.34, 1.652, 17.497], [7.816, 4.322, 16.922], [3.419, 9.143, 15.519], [9.468, 10.204, 13.222]]}, "notes_on_the_results": {"known_limit": "Where our DFT code holds a lanthanide's 4f shell in the core, it uses pslibrary's PAW files with an added f projector. That projector was set by agreement with VASP, so a repeat in VASP isn't wholly independent. "}, "run_times": ["melt and quench of 2 cells with the learned potential PET-MAD, 64 runs (167 atoms): 2,065 to 4,726 s each on 4 vCPUs (AMD EPYC, Intel Xeon).", "r²SCAN relaxation in our DFT code, 127 runs (167 atoms): 105 to 1,175 s each on 16 vCPUs (AMD EPYC, Intel Xeon).", "HSE06 single point in our DFT code, 4 runs (167 atoms): 451 to 855 s each on 16 vCPUs (AMD EPYC)."]}